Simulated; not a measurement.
{"formula": "Hf2Fe3Ir", "space_group": "R-3m", "property": "Mössbauer parameters", "of": {"nucleus": "193Ir"}, "method": {"name": "r²SCAN", "program": "dft", "known_error": "These runs use the DFT code's usual PAW data, as the ground state did."}, "notes": ["The hyperfine field rests on the calculated magnetic order, leaves out its orbital and dipolar parts, which can be as large, and isn't given as a value. It has hardly been tested at this nucleus, and may be several times off.", "Spin–orbit coupling is left out, which can move the gradients at and beside Hf and Ir. In our tests it moved some heavy elements' by next to nothing, and Bi's in Bi₂Se₃ by over half.", "The gradients are those of the magnetic state, whose order, uneven filling of the orbitals or slight distortion can give a site a gradient or an asymmetry that the structure's symmetry forbids.", "The remaining notes are on the crystal's structure and ground state.", "r²SCAN puts the magnetic metals Cr, Fe and Co too low in energy beside many of their compounds, so one that has been made can seem unstable, most of all where that element is among its competing phases.", "r²SCAN can give a metal moments that are too large, or that the real one lacks, and can choose the wrong order."], "structure": {"cell": {"a": 4.981, "c": 12.705}, "sites": [["Hf", "6c", 0, 0, 0.3766], ["Fe", "9d", 0.5, 0, 0.5], ["Ir", "3a", 0, 0, 0]], "relaxed_in": "r²SCAN", "starting_structure": "a calculated one from the Alexandria database"}, "values": {"sites": {"Ir": {"isomer_shift_mm_per_s": 1.64, "quadrupole_splitting_mm_per_s": -3.16, "Vzz_1e21_V_per_m2": -20.5, "asymmetry": 0, "Vzz_axis": "along c", "contact_hyperfine_field_T": null}}}, "ground_state": {"method": "r²SCAN", "program": "dft", "energy_above_hull_meV_per_atom": 6, "magnetic_order": "ferromagnetic"}, "notes_on_the_results": {"notes": ["The parameters are for atoms at rest. Velocities are for the γ ray of 73 keV. The splitting has the sign of eQVzz, for the ground level's tabulated quadrupole moment Q of +751 mb (Stone, IAEA, INDC(NDS)-0833, 2021).", "At Ir the calculation gives a contact hyperfine field of −47.0 T, counted as positive along the crystal's net spin moment.", "By Löwdin's projections in the DFT code, Ir's d orbitals hold 7.96 electrons, and dxy + dx²−y² − (dxz + dyz)/2 − dz² is +0.01, with z along the axis of Vzz. These counts move charge from anions to cations, so they compare only between sites with like neighbours, and to about 0.03 electron. A positive imbalance makes Vzz more positive, but uneven p orbitals, which aren't counted, often outweigh it.", "The isomer shift is against Ir metal, from the density at the nucleus by a straight line that is fitted to the measured shifts of 7 sites. So few sites make the known error itself unsure, and five of them are complex ions, which we calculated in salts of our own choice."]}, "run_times": {"this_property": ["r²SCAN single point with electric field gradients (6 atoms, 17×17×17 k-mesh, spin-polarised): 2.5 min on 16 vCPUs (Intel Xeon).", "r²SCAN single point with electric field gradients on a coarser k-mesh as a check (6 atoms, 13×13×13 k-mesh, spin-polarised): 4.8 min on 4 vCPUs (Intel Xeon).", "r²SCAN single point (6 atoms, 1,024 k-points, spin-polarised): 39 s on 4 vCPUs (AMD EPYC).", "Together these used 63 vCPU-minutes."]}}